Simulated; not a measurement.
{"formula": "MnGa2Al6", "space_group": "P-62m", "property": "magnetic ordering temperature, exchange couplings and magnons", "method": {"name": "r²SCAN linear response, with a classical Monte Carlo", "program": "The DFT code and UppASD 6.0.2"}, "notes": ["The spins are turned slightly, with all the electrons free to relax, and the energy is mapped on E = −Σ J e·e over pairs of unit vectors, so a positive J favours parallel spins.", "The Curie–Weiss temperature is much rougher than an ordering temperature, and can have the wrong sign where couplings compete.", "A coupling's neighbours are the number of such pairs that an atom of its first site has, on average.", "The remaining notes are on the crystal's structure and ground state.", "r²SCAN can give a metal moments that are too large, or that the real one lacks, and can choose the wrong order."], "caution": "Some of these results are doubtful; see the notes after them.", "structure": {"cell": {"a": 7.362, "c": 2.995}, "sites": [["Mn", "1a", 0, 0, 0], ["Ga", "2d", "1/3", "2/3", 0.5], ["Al", "3f", 0.3619, 0, 0], ["Al", "3g", 0.7169, 0, 0.5]], "relaxed_in": "r²SCAN", "starting_structure": "a calculated one from the Alexandria database"}, "values": {"curie_temperature_K": 737, "mean_field_temperature_K": 906, "curie_weiss_temperature_K": 906, "model_keeps_the_order": true, "magnon_bandwidth_meV": 313, "mean_spins_with_what_they_induce_μB": {"Mn": 2.68}, "chief_couplings": [{"pair": "Mn–Mn", "distance_Å": 2.99, "neighbours": 2, "J_meV": 52.7}, {"pair": "Mn–Mn", "distance_Å": 5.99, "neighbours": 2, "J_meV": 5.7}, {"pair": "Mn–Mn", "distance_Å": 7.95, "neighbours": 12, "J_meV": 3.9}, {"pair": "Mn–Mn", "distance_Å": 9.49, "neighbours": 12, "J_meV": 2.5}, {"pair": "Mn–Mn", "distance_Å": 11.62, "neighbours": 12, "J_meV": 2.5}, {"pair": "Mn–Mn", "distance_Å": 12.75, "neighbours": 6, "J_meV": 3.0}, {"pair": "Mn–Mn", "distance_Å": 13.1, "neighbours": 12, "J_meV": 2.4}]}, "ground_state": {"method": "r²SCAN", "program": "dft", "energy_above_hull_meV_per_atom": 88, "magnetic_order": "ferromagnetic"}, "notes_on_the_results": {"notes": ["In this calculation it is a metal.", "All of one atom's couplings add up to: Mn +234 meV. The model fades them out between 12 and 24 Å, and each sum is of the faded ones, though the chief couplings are given whole.", "In the model this order is stable against every small turn, so no spiral, canting or other order lies lower.", "The magnons are from linear spin-wave theory without anisotropy, and the stiffness D of ħω = Dq² is 1340 meV Å², the geometric mean of three principal values that run from 1100 to 1500. That is an exchange stiffness A of 10 pJ/m. But the long waves depend too much on distant couplings for that to be given as a value. The higher magnons would be broadened by the electrons' spin flips.", "The response is on a k-mesh of 833 points, with a smearing of 0.1 eV.", "A metal's distant couplings converge slowly. In our test on 142 metals of up to 16 atoms, by the force theorem, a k-mesh 1.5 times as fine, with the couplings faded out by 36 Å, changed the mean-field temperature by a median 1%. It changed those stiffnesses and magnon speeds that we would give as values by a median 3%, and one in ten by over 14%, and it reversed the order's stability against small turns in 9 of the metals."]}, "run_times": {"this_property": ["r²SCAN single point (9 atoms, 144 k-points, spin-polarised, light settings): 7 s on 4 vCPUs (AMD EPYC).", "r²SCAN single point with exchange couplings (9 atoms, 833 k-points, spin-polarised): 4.0 min on 8 vCPUs (Intel Xeon).", "UppASD, classical Heisenberg Monte Carlo temperature scan with the model's ground state and spin waves (1 spin and 206 couplings per cell, supercells of some thousands of spins): 4.9 min on 2 vCPUs (AMD EPYC).", "Together these used 42 vCPU-minutes."]}}